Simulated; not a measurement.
{"formula": "Ca2Cu4ZnGa3", "space_group": "P-4m2", "property": "relaxed structure and formation energy", "method": {"name": "r²SCAN", "program": "dft", "known_error": "On alloys and other crystals with few anions or none in our tests, it missed measured formation enthalpies by 0.05 eV per atom and volumes by 1.5% on average. Its competing phases and elements may have used any of our builds. Put on one zero, their energies agreed within 0.13 meV per atom in nine of ten, but about one magnetic run in fifty ended in another state."}, "notes": ["A learned potential took the relaxation's first steps, and DFT finished it. No distortion of lower symmetry was looked for, except any that an order of spins or orbitals brings, so the crystal may be unstable against one.", "The hull is built from a list of measured and predicted phases of these elements, in the same method. Most of those were relaxed by a learned potential and then loosely by DFT, which in a few left the potential's cell as it was.", "In our tests the cohesive energies of 22 transition metals missed by 0.4 eV per atom on average, and a compound carries its elements' errors in proportion.", "The states at the Fermi level are averaged over about 0.1 eV.", "A label such as Cu1 counts that element's sites, in the structure's order.", "The formation energy is relative to fcc Ca, fcc Cu, hcp Zn and α-Ga.", "Our list of phases has no other structure of this formula, so none was compared."], "values": {"formation_energy_eV_per_atom": -0.299, "energy_above_hull_meV_per_atom": 35, "cohesive_energy_eV_per_atom": 3.27, "band_gap_eV": 0.0, "states_at_fermi_level_per_eV_per_atom": 0.45, "unenhanced_sommerfeld_coefficient_mJ_per_K2_per_mol_of_atoms": 1.07, "density_g_per_cm3": 5.8, "volume_Å3_per_atom": 17.43, "magnetic_order": "none", "dimensions_of_bonding": 3, "is_polar": false, "nearest_neighbours_Å": {"Cu–Ga": 2.42, "Cu–Zn": 2.46, "Ca–Ga": 3.21}, "neighbours": {"Ca": "6 Ga (4 at 3.21 and 2 at 3.26 Å), 8 Cu (4 at 3.21 and 4 at 3.22 Å) and 2 Zn at 3.26 Å", "Cu1 and Cu2": "4 Ga at 2.43 Å, 4 Cu at 2.97 Å and 4 Ca at 3.22 Å [distorted cuboctahedron]", "Cu3": "3 Ga (1 at 2.42 and 2 at 2.46 Å), 2 Zn at 2.46 Å and 4 Ca at 3.21 Å", "Zn": "4 Cu at 2.46 Å, 4 Ga at 2.97 Å and 4 Ca at 3.26 Å [distorted cuboctahedron]", "Ga1": "4 Cu at 2.46 Å, 4 Zn at 2.97 Å and 4 Ca at 3.26 Å [distorted cuboctahedron]", "Ga2": "5 Cu (1 at 2.42 and 4 at 2.43 Å) and 4 Ca at 3.21 Å"}, "shortest_distances_of_other_pairs_Å": {"Ga–Ga": 3.85}, "lowest_mixture_of_other_formulas": [{"formula": "CaGa2", "space_group": "P6_3/mmc", "share_of_atoms": 0.4, "formation_energy_eV_per_atom": -0.601, "structure_is_from": "the Materials Project"}, {"formula": "Cu3Zn", "space_group": "Pm-3m", "share_of_atoms": 0.2, "formation_energy_eV_per_atom": -0.076, "structure_is_by_analogy": true}, {"formula": "CaCu4Ga", "space_group": "Cmmm", "share_of_atoms": 0.2, "formation_energy_eV_per_atom": -0.212, "structure_is_by_analogy": true}, {"formula": "Ca2Cu7Zn3", "space_group": "P2/m", "share_of_atoms": 0.2, "formation_energy_eV_per_atom": -0.181, "structure_is_by_analogy": true}], "energy_above_that_mixture_meV_per_atom": 35}, "structure": {"cell": {"a": 4.206, "c": 9.851}, "sites": [["Ca", "2g", 0, 0.5, 0.2469], ["Cu", "1a", 0, 0, 0], ["Cu", "1b", 0.5, 0.5, 0], ["Cu", "2g", 0, 0.5, 0.6299], ["Zn", "1c", 0.5, 0.5, 0.5], ["Ga", "1d", 0, 0, 0.5], ["Ga", "2g", 0, 0.5, 0.8757]], "relaxed_in": "r²SCAN", "before_relaxation": {"source": "a calculated one from the Alexandria database", "space_group": "P-4m2", "cell": {"a": 4.216, "c": 10.132}, "sites": [["Ca", "2g", 0, 0.5, 0.2461], ["Cu", "1a", 0, 0, 0], ["Cu", "1b", 0.5, 0.5, 0], ["Cu", "2g", 0, 0.5, 0.6335], ["Zn", "1c", 0.5, 0.5, 0.5], ["Ga", "1d", 0, 0, 0.5], ["Ga", "2g", 0, 0.5, 0.8736]]}}, "notes_on_the_results": {"notes": ["No lower state came from starting with parallel spins."]}, "run_times": {"relaxation_and_ground_state": ["The learned potential PET-MAD, first guess at the structure, which DFT may not use (10 atoms): 10 s on 4 vCPUs (Intel Xeon).", "r²SCAN single point, 5 runs (10 atoms): from 12 s (196 k-points, light settings) to 27 s (486 k-points) on 4 vCPUs (AMD EPYC), summing to 1.7 min.", "r²SCAN relaxation (10 atoms, 256 k-points, 5 steps): 13 s on 16 vCPUs (AMD EPYC).", "r²SCAN single point with band energies (10 atoms, 256 k-points, bands at 126 k-points): 15 s on 16 vCPUs (AMD EPYC).", "Together these used 15 vCPU-minutes."]}}